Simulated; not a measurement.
{"formula": "GaSn5Te6", "space_group": "C2/m", "property": "electric field gradients and quadrupole couplings", "method": {"name": "r²SCAN+rVV10", "program": "dft", "known_error": "In our tests on 74 crystals, 83 quadrupole couplings of various elements lay typically 10% from the measured ones, and within 25% four times in five, though small ones can be far off."}, "notes": ["Spin–orbit coupling is left out, which can move the gradients at and beside Sn and Te. In our tests it moved some heavy elements' by next to nothing, and Bi's in Bi₂Se₃ by over half."], "caution": "Some of these results are doubtful; see the notes after them.", "structure": {"cell": {"a": 7.65, "b": 13.246, "c": 7.657, "beta": 109.41}, "sites": [["Ga", "2a", 0, 0, 0], ["Sn", "2d", 0, 0.5, 0.5], ["Sn", "4g", 0, 0.3353, 0], ["Sn", "4h", 0, 0.1708, 0.5], ["Te", "4i", 0.2452, 0, 0.7521], ["Te", "8j", 0.2458, 0.164, 0.2461]], "relaxed_in": "r²SCAN+rVV10", "starting_structure": "a calculated one from the Alexandria database"}, "values": {"sites": null}, "ground_state": {"method": "r²SCAN+rVV10", "program": "dft", "energy_above_hull_meV_per_atom": 44, "magnetic_order": "none"}, "notes_on_the_results": {"notes": ["The gradients are for atoms at rest. Vzz is the tensor's principal value of largest size, in 10²¹ V/m², and η its asymmetry. C_Q is the size of eQVzz/h, for ⁶⁹Ga, which has spin 3/2 and Q = +171 mb (Stone, IAEA, INDC(NDS)-0833, 2021). A site's number counts its element's sites in the structure's order. None is given as a value, since a gradient at Ga didn't settle.", "The gradient at Ga didn't settle, since its Vzz of about −0.07 changes by 0.07 on a coarser mesh of k-points.", "Vzz at other sites: Sn1 −0.39, Sn2 +0.37, Sn3 +0.17, Te1 −3.79, Te2 −2.62. Vzz at Sn is unsure, since it changes much with the k-points.", "At another element's site that isn't called unsure, a coarser mesh of k-points may change the gradient by up to a quarter, or by 0.04 × 10²¹ V/m² where it is small."]}, "run_times": {"this_property": ["r²SCAN+rVV10 single point with electric field gradients, 2 runs (12 atoms): 19 s (256 k-points) and 32 s (525 k-points) on 16 vCPUs (AMD EPYC)."]}}